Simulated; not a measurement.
{"material": "amorphous SiO₂/largely crystalline HfO₂ with an oxide layer of 50% Ce and 50% Te", "family": "dipole layers between amorphous silica and largely crystalline hafnia", "design": {"dopant": "Ce", "codopant": "Te", "share": 50}, "added_cations_1e14_per_cm2": {"Ce": 3.63, "Te": 3.63}, "method": "Learned potentials made this structure. NEP89 quenched the two films, and PET-MAD relaxed them, and then, with every mass set to 25 u, melted the middle of the stack at 5000 K, held it at 3200 K for 4.5 ps, cooled it to 1400 K in 9 ps and then to 100 K, and relaxed it. r²SCAN at 500 eV (PAW, Γ point, dipole correction) then relaxed it for up to 12 steps, towards 0.12 eV/Å. Atoms tagged 0 stayed where the potentials put them, and those tagged 2 moved as one body. The undoped stacks' and crystalline oxides' values were calculated beforehand in the DFT code, with the same PAW files. A threshold shift is the vacuum step of a blank, which is the same stack with a layer of HfO₂, less this stack's.", "check_against_measurements": "This method missed its check: for six elements, differences between mean shifts were 0.32 V off, where 0.25 was allowed and predicting no change gives 0.44. That supports a large change's direction, and not its size. The other quantities are unchecked. No measured shift was compared for Ce. No measured shift was compared for Te.", "limits": "There is no silicon channel, gate metal or fixed charge, and the layer was put at the interface by hand. The potentials have no explicit long-range electrostatics. PET-MAD's energies favour large dipoles more than r²SCAN's do, so it probably exaggerates differences between layers. The slab's free faces can set its gap. The melt's height is fixed by an assumed volume for each oxide, which the added thickness mostly repeats.", "note": "This is one small glass. Its step scatters from glass to glass by 0.6 to 1.2 V, depending on the layer, so only the mean of many is a prediction. A state's shares are as the DFT code divides it among the atoms, and another division would give other shares.", "zero_of_the_shifts": "The blank only adds HfO₂ to HfO₂, which should shift nothing, yet its vacuum step lies 0.26 ± 0.05 V from that of the stack with no layer, for an unknown cause. So the zero of these shifts is unsure by about that much, and those from the blank were mostly more negative than the measured ones.", "threshold_shift_of_all_cells_V": {"mean": -0.607, "standard_error": 0.07, "cells": 121, "mean_from_the_stack_with_no_layer": -0.352}, "left_out_of_the_mean_because": "the gap was under 0.2 eV", "r2SCAN": {"vacuum_step_hafnia_less_silica_eV": -2.167, "slab_gap_eV": 0.03, "highest_filled_state_shares": {"O": 0.95, "Si": 0.05, "Hf": 0.0, "Ce": 0.0, "Te": 0.0}, "lowest_empty_state_shares": {"O": 0.04, "Si": 0.0, "Hf": 0.0, "Ce": 0.96, "Te": 0.0}, "threshold_shift_V": 0.815, "largest_force_left_eV_per_angstrom": 0.286, "dopants": {"Ce": {"effective_coordination_number": 4.94, "oxygen_bond_angstrom": 2.237, "share_of_its_oxygens_on_Si": 0.15, "share_of_its_oxygens_on_Hf": 0.6}, "Te": {"effective_coordination_number": 2.97, "oxygen_bond_angstrom": 1.891, "share_of_its_oxygens_on_Si": 0.08, "share_of_its_oxygens_on_Hf": 0.5}}, "Si_O_Si_bridges": 44, "oxygens_on_one_Si": 8, "O_O_bonds": 0}, "structure_from_the_learned_potentials": {"cell_angstrom": [10.5, 10.5, 30.0], "elements": "O O O O Si O O Si O Si O Si O O O O O Si Si O O Si Si Si O Si O O O Si O O O Si Si O O O Si O Si O O Si O Si O O Si O O O O O Si O O O O O O Si O Si Si O O O Si O O Si O O Hf O O O O O Hf O Hf Hf O O O Hf Hf O Hf Hf O O Hf Hf O O O O O O O O O Hf O O Hf Hf O O O O O O O Hf O O O Hf Hf Hf O Hf Hf O O O Hf O O O Hf O O O Hf O Hf O Hf O Ce Te Te O O O O O O O Ce O O Ce O Te O O O O Te Ce O O", "tags": "111010101100111010101010011111110101000001110000000000011001110011110001112212122212112122222111111122121221212212112121112111222212211221112122111111111111111111111111", "positions_angstrom": [[2.65, 5.955, 11.755], [7.652, 8.245, 9.838], [9.899, 2.234, 12.207], [5.884, 2.443, 5.716], [0.847, 1.71, 11.733], [0.564, 1.267, 5.631], [6.015, 10.299, 12.798], [8.22, 1.629, 8.516], [8.839, 6.03, 9.601], [3.751, 5.463, 10.675], [4.979, 0.571, 7.482], [3.121, 4.092, 7.899], [3.874, 8.243, 17.726], [1.035, 9.202, 10.244], [1.791, 8.268, 12.658], [8.508, 2.124, 5.477], [8.039, 9.874, 14.92], [9.2, 8.319, 6.094], [1.51, 8.007, 9.199], [8.0, 7.351, 5.488], [7.968, 3.857, 14.58], [5.835, 0.018, 8.735], [8.913, 10.284, 16.212], [1.862, 1.843, 8.994], [3.276, 1.653, 5.848], [4.513, 7.698, 9.268], [8.511, 2.087, 10.014], [3.137, 4.99, 9.249], [0.038, 6.366, 11.919], [1.481, 6.642, 12.66], [10.238, 4.193, 10.509], [0.832, 6.572, 9.491], [7.012, 6.582, 7.765], [10.212, 5.828, 10.397], [3.934, 6.487, 6.386], [3.012, 7.995, 9.813], [9.583, 1.3, 7.713], [5.411, 6.386, 5.692], [4.66, 1.943, 6.666], [0.157, 7.94, 5.444], [6.974, 6.236, 6.163], [3.55, 9.904, 11.466], [3.206, 2.004, 9.92], [9.108, 3.164, 11.067], [1.915, 0.639, 7.902], [9.534, 1.0, 6.11], [1.792, 3.168, 8.031], [2.84, 7.321, 5.527], [8.152, 7.243, 8.725], [7.395, 0.229, 8.328], [2.162, 9.77, 5.641], [4.149, 7.168, 7.828], [7.429, 4.682, 5.845], [3.195, 5.057, 6.611], [1.643, 8.293, 6.024], [4.52, 1.749, 12.227], [4.94, 6.541, 10.354], [9.048, 9.944, 5.842], [7.467, 2.858, 7.758], [6.249, 1.636, 14.939], [5.98, 9.898, 19.392], [4.948, 0.224, 11.682], [4.41, 3.12, 7.755], [1.981, 0.748, 6.256], [3.51, 2.685, 11.367], [0.735, 1.581, 10.112], [5.361, 9.004, 8.997], [2.059, 2.738, 12.121], [7.337, 3.072, 6.15], [9.196, 7.953, 7.696], [1.437, 8.235, 7.621], [1.979, 9.456, 11.565], [0.361, 2.148, 21.148], [0.309, 5.336, 20.38], [2.134, 0.466, 24.128], [0.381, 6.865, 24.552], [9.435, 2.291, 18.994], [2.137, 9.713, 22.544], [2.134, 2.388, 19.175], [5.634, 9.72, 22.54], [9.133, 0.467, 24.126], [5.634, 7.193, 22.741], [9.225, 1.046, 20.589], [5.634, 0.47, 24.124], [9.023, 7.212, 19.004], [8.751, 9.818, 19.751], [5.634, 1.943, 22.734], [3.846, 3.336, 18.854], [7.385, 8.307, 23.024], [7.384, 4.425, 24.497], [5.634, 5.72, 24.129], [0.385, 3.052, 23.026], [3.885, 4.424, 24.5], [0.693, 0.096, 19.616], [5.512, 0.898, 20.652], [2.09, 1.126, 20.724], [7.22, 3.54, 17.788], [1.386, 7.387, 18.406], [5.247, 0.194, 16.68], [5.54, 4.324, 13.703], [0.384, 4.422, 24.497], [9.134, 7.188, 22.731], [4.648, 3.232, 16.812], [7.387, 6.867, 24.551], [10.375, 0.487, 15.846], [7.385, 3.057, 23.023], [2.134, 7.186, 22.738], [7.418, 5.145, 20.529], [3.883, 8.305, 23.028], [9.034, 6.27, 20.75], [7.384, 9.675, 24.499], [0.382, 9.672, 24.494], [6.075, 6.924, 18.73], [2.134, 1.936, 22.736], [3.937, 7.457, 20.961], [2.393, 0.313, 17.278], [3.882, 6.865, 24.556], [5.724, 6.296, 20.551], [9.135, 1.939, 22.736], [10.028, 3.703, 16.894], [1.254, 0.247, 12.361], [5.246, 7.191, 16.702], [3.883, 3.056, 23.026], [5.98, 9.763, 14.89], [7.308, 7.748, 20.946], [6.356, 1.88, 16.947], [2.134, 5.716, 24.129], [5.633, 4.471, 22.542], [3.883, 1.616, 24.552], [3.885, 9.674, 24.501], [7.402, 8.569, 18.749], [7.383, 1.617, 24.549], [9.132, 9.716, 22.541], [3.619, 10.44, 20.158], [4.077, 10.058, 18.171], [9.135, 4.465, 22.54], [0.384, 1.614, 24.555], [0.34, 7.973, 20.903], [10.487, 8.754, 18.986], [7.832, 3.794, 11.795], [9.134, 5.718, 24.123], [2.336, 3.941, 17.308], [0.385, 8.302, 23.023], [2.136, 4.464, 22.544], [2.021, 10.371, 14.912], [6.942, 5.429, 14.347], [3.248, 3.788, 15.617], [3.352, 6.128, 16.215], [9.301, 9.111, 17.304], [3.938, 2.415, 20.944], [5.609, 0.638, 10.236], [1.48, 6.098, 14.179], [5.24, 1.834, 18.819], [1.539, 8.409, 15.715], [6.816, 2.501, 13.196], [6.661, 8.62, 16.895], [4.141, 5.059, 19.749], [0.828, 1.912, 17.39], [3.868, 10.248, 14.476], [1.506, 6.629, 16.189], [5.355, 7.904, 14.831], [2.143, 2.218, 15.366], [8.058, 0.898, 17.056], [6.317, 5.543, 16.106], [8.899, 4.031, 18.361], [2.111, 6.404, 20.338], [7.354, 1.727, 20.916], [4.306, 4.069, 11.286]]}, "structure_after_r2SCAN": {"cell_angstrom": [10.5, 10.5, 30.0], "elements": "O O O O Si O O Si O Si O Si O O O O O Si Si O O Si Si Si O Si O O O Si O O O Si Si O O O Si O Si O O Si O Si O O Si O O O O O Si O O O O O O Si O Si Si O O O Si O O Si O O Hf O O O O O Hf O Hf Hf O O O Hf Hf O Hf Hf O O Hf Hf O O O O O O O O O Hf O O Hf Hf O O O O O O O Hf O O O Hf Hf Hf O Hf Hf O O O Hf O O O Hf O O O Hf O Hf O Hf O Ce Te Te O O O O O O O Ce O O Ce O Te O O O O Te Ce O O", "tags": "111010101100111010101010011111110101000001110000000000011001110011110001112212122212112122222111111122121221212212112121112111222212211221112122111111111111111111111111", "positions_angstrom": [[2.614, 5.945, 11.77], [7.622, 8.216, 9.833], [9.877, 2.307, 12.202], [5.884, 2.443, 5.716], [0.788, 1.741, 11.709], [0.564, 1.267, 5.631], [5.74, 10.04, 12.688], [8.22, 1.629, 8.516], [8.854, 6.01, 9.544], [3.741, 5.472, 10.706], [4.979, 0.571, 7.482], [3.121, 4.092, 7.899], [3.446, 8.52, 17.653], [0.943, 9.177, 10.204], [1.762, 8.294, 12.602], [8.508, 2.124, 5.477], [7.644, 9.899, 14.959], [9.2, 8.319, 6.094], [1.49, 7.995, 9.19], [8.0, 7.351, 5.488], [7.647, 4.495, 14.448], [5.835, 0.018, 8.735], [8.63, 10.441, 16.103], [1.862, 1.843, 8.994], [3.276, 1.653, 5.848], [4.494, 7.704, 9.272], [8.509, 2.083, 10.012], [3.16, 4.934, 9.293], [0.005, 6.388, 11.863], [1.428, 6.684, 12.604], [10.232, 4.18, 10.486], [0.86, 6.535, 9.461], [7.012, 6.582, 7.765], [10.211, 5.809, 10.347], [3.934, 6.487, 6.386], [2.988, 8.008, 9.812], [9.583, 1.3, 7.713], [5.411, 6.386, 5.692], [4.66, 1.943, 6.666], [0.157, 7.94, 5.444], [6.974, 6.236, 6.163], [3.376, 10.064, 11.33], [3.207, 2.052, 9.906], [9.064, 3.187, 11.052], [1.915, 0.639, 7.902], [9.534, 1.0, 6.11], [1.792, 3.168, 8.031], [2.84, 7.321, 5.527], [8.152, 7.243, 8.725], [7.395, 0.229, 8.328], [2.162, 9.77, 5.641], [4.149, 7.168, 7.828], [7.429, 4.682, 5.845], [3.195, 5.057, 6.611], [1.643, 8.293, 6.024], [4.519, 1.767, 12.202], [4.912, 6.548, 10.364], [9.048, 9.944, 5.842], [7.467, 2.858, 7.758], [6.02, 1.927, 14.784], [5.403, 10.075, 19.471], [4.839, 0.242, 11.593], [4.41, 3.12, 7.755], [1.981, 0.748, 6.256], [3.48, 2.684, 11.361], [0.732, 1.577, 10.098], [5.327, 9.019, 9.011], [2.041, 2.719, 12.12], [7.337, 3.072, 6.15], [9.196, 7.953, 7.696], [1.437, 8.235, 7.621], [1.866, 9.497, 11.517], [-0.198, 2.321, 21.138], [-0.28, 5.406, 20.34], [1.558, 0.479, 24.159], [-0.194, 6.878, 24.584], [8.889, 2.549, 18.984], [1.561, 9.726, 22.575], [1.602, 2.544, 19.094], [5.059, 9.733, 22.572], [8.557, 0.481, 24.157], [5.058, 7.206, 22.772], [8.679, 1.265, 20.518], [5.058, 0.483, 24.156], [8.487, 7.409, 19.04], [8.214, 10.01, 19.674], [5.058, 1.956, 22.766], [3.331, 3.443, 18.745], [6.809, 8.32, 23.055], [6.809, 4.438, 24.529], [5.058, 5.733, 24.16], [-0.19, 3.066, 23.057], [3.309, 4.437, 24.532], [0.127, 0.254, 19.637], [4.939, 1.112, 20.643], [1.528, 1.306, 20.664], [6.69, 3.642, 17.744], [0.93, 7.558, 18.523], [4.969, 0.287, 16.6], [5.326, 5.274, 13.591], [-0.192, 4.436, 24.529], [8.559, 7.201, 22.763], [4.196, 3.263, 16.706], [6.811, 6.88, 24.582], [10.015, 0.705, 15.556], [6.809, 3.07, 23.055], [1.558, 7.199, 22.769], [6.892, 5.252, 20.546], [3.307, 8.318, 23.059], [8.524, 6.378, 20.757], [6.809, 9.688, 24.53], [-0.193, 9.685, 24.526], [5.434, 6.99, 18.853], [1.558, 1.949, 22.768], [3.37, 7.49, 21.006], [1.996, 0.572, 17.15], [3.306, 6.879, 24.587], [5.129, 6.264, 20.633], [8.559, 1.952, 22.768], [9.49, 3.862, 16.81], [1.099, 0.254, 12.337], [4.889, 7.38, 16.852], [3.308, 3.069, 23.057], [5.628, 9.952, 14.703], [6.73, 7.807, 21.023], [6.022, 1.978, 16.771], [1.558, 5.729, 24.161], [5.058, 4.484, 22.574], [3.308, 1.629, 24.583], [3.31, 9.687, 24.532], [6.781, 8.677, 19.057], [6.807, 1.63, 24.581], [8.556, 9.729, 22.572], [3.043, 10.631, 20.07], [3.641, 10.332, 18.094], [8.559, 4.478, 22.571], [-0.192, 1.627, 24.587], [-0.239, 8.017, 20.952], [9.962, 8.892, 18.978], [7.787, 3.889, 11.694], [8.558, 5.732, 24.155], [1.906, 4.086, 17.185], [-0.191, 8.315, 23.054], [1.56, 4.478, 22.576], [1.701, 10.574, 14.852], [6.724, 6.197, 14.482], [2.85, 3.895, 15.523], [3.064, 6.255, 16.249], [9.287, 9.394, 17.165], [3.374, 2.549, 20.953], [5.576, 0.676, 10.206], [1.349, 6.174, 14.15], [4.723, 1.952, 18.76], [1.414, 8.555, 15.609], [6.381, 3.345, 13.173], [6.39, 8.658, 17.16], [3.592, 5.106, 19.753], [0.282, 2.09, 17.256], [3.573, 10.534, 14.352], [1.263, 6.799, 16.064], [5.126, 8.063, 14.909], [1.692, 2.418, 15.219], [7.818, 1.106, 16.928], [6.125, 5.853, 16.2], [8.349, 4.234, 18.247], [1.54, 6.51, 20.336], [6.797, 1.919, 20.933], [4.306, 4.079, 11.387]]}, "run_times": ["melt and quench of 2 cells with the learned potential PET-MAD, 64 runs (168 atoms): 3,313 to 7,117 s each on 4 vCPUs (AMD EPYC).", "r²SCAN relaxation, 127 runs (168 atoms): 425 to 18,325 s each on 16 vCPUs (AMD EPYC, Intel Xeon).", "HSE06 single point, 4 runs (168 atoms): 764 to 3,109 s each on 16 vCPUs (AMD EPYC, Intel Xeon)."]}